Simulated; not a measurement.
{"material": "amorphous SiO₂/largely crystalline HfO₂ with an oxide layer of La, at 3.6×10¹⁴ cations/cm²", "family": "thinner and thicker dipole layers between amorphous silica and largely crystalline hafnia", "design": {"dopant": "La", "codopant": null, "share": 50, "cations": 4}, "added_cations_1e14_per_cm2": {"La": 3.63}, "method": "Learned potentials made this structure. NEP89 quenched the two films, and PET-MAD relaxed them, and then, with every mass set to 25 u, melted the middle of the stack at 5000 K, held it at 3200 K for 4.5 ps, cooled it to 1400 K in 9 ps and then to 100 K, and relaxed it. r²SCAN in our DFT code at 500 eV (PAW, Γ point, dipole correction) then relaxed it for up to 12 steps, towards 0.12 eV/Å. Atoms tagged 0 stayed where the potentials put them, and those tagged 2 moved as one body. The undoped stacks' and crystalline oxides' values were calculated beforehand in our DFT code, with the same PAW files. A threshold shift is the vacuum step of a blank, which is the same stack with a layer of HfO₂, less this stack's. The blank's layer has as many cations as this one. What HSE06 adds to the blank is taken from a blank with eight. No cell was tested for whether bonds still join the silica to the hafnia.", "check_against_measurements": {"summary": "At these doses this method failed its check, on La, Al and Y. With 4 cations their shifts from the blank were 0.165 V off (root mean square), where predicting no shift gives 0.166, and with 12 they were 0.37 V off, against 0.29. From the stack with no layer, which wasn't the check's zero, they were 0.05 and 0.20 V off. At both doses the three came out in the measured order, and differences between them were 0.04 and 0.31 V off, against 0.26 and 0.47 for predicting none. The measured values were interpolated or scaled from other doses. The other elements, and the gap, thickness and energy, are unchecked.", "properties": {}}, "limits": "There is no silicon channel, gate metal or fixed charge, and the layer was put at the interface by hand. The potentials have no explicit long-range electrostatics. PET-MAD's energies favour large dipoles more than r²SCAN's do, so it probably exaggerates differences between layers. The slab's free faces can set its gap. The melt's height is fixed by an assumed volume for each oxide, which the added thickness mostly repeats.", "zero_of_the_shifts": "The blank only adds HfO₂ to HfO₂, which should shift nothing, yet its vacuum step lies 0.21 ± 0.05 V from that of the stack with no layer, for an unknown cause. So the zero of these shifts is unsure by about that much, and those from the blank were mostly more negative than the measured ones.", "cells": 128, "threshold_shift_V": {"mean": -0.358, "standard_error": 0.069}, "added_thickness_angstrom": {"mean": 1.508, "standard_error": 0.02}, "slab_gap_r2SCAN_plus_HSE06_opening_eV": {"mean": 5.023, "standard_error": 0.049}, "energy_per_cation_from_crystalline_oxide_eV": {"mean": -0.604, "standard_error": 0.059}, "single_cells_shifts_V": [-0.45, -0.63, 0.04, -0.73, -0.04, -0.22, -0.56, -0.08, -1.5, -1.21, 0.74, 0.17, 0.02, -1.22, -1.77, -0.39, -0.91, -1.4, 0.34, -1.0, -0.35, -0.26, -1.45, 1.09, -1.25, -0.75, -0.67, -0.08, -0.13, -0.18, -0.66, 0.54, -0.15, -2.69, -1.55, 0.34, 0.48, 1.06, -1.18, -1.5, -0.6, 0.43, -0.69, -0.67, -0.27, -0.23, -0.71, -0.57, -2.21, -0.96, -0.56, -0.24, -0.21, 0.55, -0.38, -0.85, -0.68, 0.49, -0.41, -1.29, -0.84, -1.7, 0.09, -0.66, 0.73, -1.95, -0.96, -0.83, 0.11, -0.61, 0.96, -0.64, 0.63, -1.5, -0.71, 0.41, 0.9, -0.6, -1.05, -1.08, 0.41, 0.37, 0.0, -0.61, -0.77, 0.16, 0.11, -0.61, -1.3, -0.23, 1.05, 0.62, 0.12, -0.31, 0.01, 0.8, -0.1, -0.06, -0.78, -0.09, 0.17, -1.47, 0.47, 0.39, -0.86, 0.17, 2.11, -0.15, -0.54, 0.68, 0.27, -0.13, -2.88, -0.0, -0.43, 0.33, -0.42, -0.65, -0.59, -0.95, 0.73, -1.06, -0.28, -0.15, -0.51, 0.23, 0.35, -0.0], "report": "Means over 128 cells, each ± its standard error. Learned potentials melted, quenched and relaxed them, and r²SCAN relaxed their middles further.\nThreshold shift from the blank: −0.36 ± 0.07 V. Single cells scatter by 0.78 V, with quartiles of −0.77, −0.33 and +0.16 V.\nThat is a dipole of −0.26 ± 0.05 D for each added cation, counted positive where the hafnia's side is positive.\nFrom the stack with no layer, the shift would be −0.14 ± 0.07 V. At this dose that zero came nearer the measurements, on the three elements that were compared.\nFormal ionic charges on the same atoms, with no electronic screening, would give −0.35 ± 0.30 V from the blank.\nIn 4 of the cells, HSE06 at fixed atoms moves the shift by −0.03 ± 0.01 V. That isn't included.\nMeasured with La alone, in other stacks: −55 mV for each 10¹⁴/cm² (Suarez-Segovia et al., IEEE Electron Device Letters), and −0.35 V from a cap of unknown dose (Sato et al., VLSI Symposium 2008).\nLa: effective coordination number 5.0, with La–O bonds of 2.41 Å. Of its oxygens, 52% also bind Si and 63% Hf. Its depths have a standard deviation of 1.6 Å.\nAgainst the stack with no layer, Si–O–Si bridges change by −1.8 ± 0.2 a cell, and oxygens on just one Si by +3.7 ± 0.3. Against the blank, whose HfO₂ itself opens about two bridges, they change by −0.2 ± 0.2 and +0.6 ± 0.4.\nThickness added to the stack with no layer: +1.51 ± 0.02 Å. The melt was held 1.51 Å taller, by an assumed 41.5 Å³ for each added cation with its oxygen, so this thickness mostly repeats an input.\nGap of the whole slab: 5.02 ± 0.05 eV, against 5.13 in the blank. It is r²SCAN's mean of 3.97 eV, plus the 1.06 eV that HSE06 adds in 4 of the cells.\nIn r²SCAN the highest filled state lies 94% on O, with 33% in the two unmelted outer layers. In r²SCAN the lowest empty state lies 41% on Hf, 41% on O, 14% on La, with 54% in the two unmelted outer layers. A state's shares are as our DFT code divides it among the atoms, and another division would give other shares.\nEnergy to take in a cation from La₂O₃ (space group 164, relaxed in r²SCAN in VASP): −0.60 ± 0.06 eV. It includes what the fast quench leaves in the glass.\nThe blank's layer has as many cations as this one. What HSE06 adds to the blank is taken from a blank with eight. No cell was tested for whether bonds still join the silica to the hafnia.\nr²SCAN's root mean square force on the melted atoms was 0.17 eV/Å before it relaxed them. The largest force left in a cell has a median of 0.10 eV/Å, and is at most 1.34.", "run_times": ["melt and quench of 2 cells with the learned potential PET-MAD, 64 runs (154 atoms): 1,943 to 4,357 s each on 4 vCPUs (AMD EPYC, Intel Xeon).", "r²SCAN relaxation in our DFT code, 128 runs (154 atoms): 103 to 865 s each on 16 vCPUs (AMD EPYC, Intel Xeon).", "HSE06 single point in our DFT code, 4 runs (154 atoms): 361 to 417 s each on 16 vCPUs (AMD EPYC)."]}